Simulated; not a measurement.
{"formula": "CsGdMnSe3", "space_group": "Cmcm", "property": "infrared spectrum", "method": {"name": "r²SCAN+rVV10, from the harmonic vibrations at Γ and the Born charges, with those charges from Berry phases, and with the electronic permittivity in HSE06", "program": "dft", "known_error": "In our tests of r²SCAN on 200 measured infrared and Raman lines of 41 crystals, half of the frequencies were within 1.6% and nine in ten within 7%, soft ones worst, but no intensity was compared with a measurement; none of those tests was on a magnet."}, "notes": ["By symmetry, the optical modes are 5Ag + 4B1g + B2g + 5B3g, seen in Raman spectra alone; 6B1u + 6B2u + 4B3u, seen in infrared spectra alone; and 2Au, seen in neither.", "Only a few kinds of bond are examined in naming a mode's motion, so it may also stretch others.", "The magnetic order has less symmetry than the atoms, and the modes are averaged over its domains, so any splitting that it causes is left out.", "The lines are at their harmonic, transverse frequencies. Stability away from Γ wasn't calculated. Intensities are areas, averaged over directions and for a mole of the formula as it's written. A relative one has the largest as 100, and is null where symmetry forbids the line. Brackets give the direction of the field that is absorbed. Only the main shares of the kinetic energy are given.", "The remaining notes are on the crystal's structure and ground state.", "Without a U, the gap in r²SCAN+rVV10 of a compound with moments on an open d shell can be several times too narrow.", "r²SCAN+rVV10 can choose the wrong magnetic order, or give one to a crystal that really has none."], "caution": "Some of these results are doubtful; see the notes after them.", "values": {"infrared_active_lines": 16, "strongest_line_cm-1": 127, "its_intensity_km_per_mol": 285, "total_intensity_km_per_mol": 959, "highest_polar_longitudinal_frequency_cm-1": 265, "lines": [{"frequency_cm-1": 36, "symmetry": "B1u (∥ c)", "relative_intensity": 0, "raman_active": false, "kinetic_energy": "Cs 39%, Gd 33%, Se 27%"}, {"frequency_cm-1": 46, "symmetry": "B1g", "relative_intensity": null, "raman_active": true, "kinetic_energy": "Cs 91%"}, {"frequency_cm-1": 48, "symmetry": "Ag", "relative_intensity": null, "raman_active": true, "kinetic_energy": "Cs 49%, Se 32%, Mn 19%"}, {"frequency_cm-1": 48, "symmetry": "B3g", "relative_intensity": null, "raman_active": true, "kinetic_energy": "Cs 99%"}, {"frequency_cm-1": 56, "symmetry": "Au", "relative_intensity": null, "raman_active": false, "kinetic_energy": "Gd 57%, Se 43%"}, {"frequency_cm-1": 56, "symmetry": "B3u (∥ a)", "relative_intensity": 1, "raman_active": false, "kinetic_energy": "Cs 75%"}, {"frequency_cm-1": 57, "symmetry": "B1u (∥ c)", "relative_intensity": 3, "raman_active": false, "kinetic_energy": "Cs 38%, Gd 31%, Se 29%"}, {"frequency_cm-1": 74, "symmetry": "B2u (∥ b)", "relative_intensity": 5, "raman_active": false, "kinetic_energy": "Cs 39%, Se 28%, Gd 27%"}, {"frequency_cm-1": 81, "symmetry": "Ag", "relative_intensity": null, "raman_active": true, "kinetic_energy": "Cs 50%, Se 34%, Mn 16%"}, {"frequency_cm-1": 82, "symmetry": "B1g", "relative_intensity": null, "raman_active": true, "kinetic_energy": "Se 53%, Mn 38%"}, {"frequency_cm-1": 83, "symmetry": "B2u (∥ b)", "relative_intensity": 8, "raman_active": false, "kinetic_energy": "Se 39%, Cs 38%, Mn 19%"}, {"frequency_cm-1": 85, "symmetry": "B3g", "relative_intensity": null, "raman_active": true, "kinetic_energy": "Se 71%, Mn 28%"}, {"frequency_cm-1": 93, "symmetry": "B3u (∥ a)", "relative_intensity": 3, "raman_active": false, "kinetic_energy": "Se 50%, Mn 30%, Gd 18%"}, {"frequency_cm-1": 106, "symmetry": "B1u (∥ c)", "relative_intensity": 21, "raman_active": false, "kinetic_energy": "Se 49%, Gd 37%"}, {"frequency_cm-1": 116, "symmetry": "B2u (∥ b)", "relative_intensity": 2, "raman_active": false, "kinetic_energy": "Gd 79%"}, {"frequency_cm-1": 121, "symmetry": "B2g", "relative_intensity": null, "raman_active": true, "kinetic_energy": "Se 100%"}, {"frequency_cm-1": 124, "symmetry": "B1g", "relative_intensity": null, "raman_active": true, "kinetic_energy": "Se 98%"}, {"frequency_cm-1": 126, "symmetry": "Au", "relative_intensity": null, "raman_active": false, "kinetic_energy": "Se 57%, Gd 43%"}, {"frequency_cm-1": 127, "symmetry": "B3u (∥ a)", "relative_intensity": 100, "raman_active": false, "kinetic_energy": "Se 59%, Gd 40%"}, {"frequency_cm-1": 140, "symmetry": "B3g", "relative_intensity": null, "raman_active": true, "kinetic_energy": "Se 97%"}, {"frequency_cm-1": 146, "symmetry": "B1u (∥ c)", "relative_intensity": 42, "raman_active": false, "kinetic_energy": "Se 48%, Gd 46%"}, {"frequency_cm-1": 146, "symmetry": "Ag", "relative_intensity": null, "raman_active": true, "kinetic_energy": "Se 99%"}, {"frequency_cm-1": 154, "symmetry": "B2u (∥ b)", "relative_intensity": 0, "raman_active": false, "kinetic_energy": "Se 96%"}, {"frequency_cm-1": 161, "symmetry": "Ag", "relative_intensity": null, "raman_active": true, "kinetic_energy": "Se 94%"}, {"frequency_cm-1": 164, "symmetry": "B1u (∥ c)", "relative_intensity": 58, "raman_active": false, "kinetic_energy": "Se 77%, Gd 22%"}, {"frequency_cm-1": 168, "symmetry": "B2u (∥ b)", "relative_intensity": 16, "raman_active": false, "kinetic_energy": "Gd 55%, Se 45%"}, {"frequency_cm-1": 176, "symmetry": "B3g", "relative_intensity": null, "raman_active": true, "kinetic_energy": "Se 100%"}, {"frequency_cm-1": 197, "symmetry": "B1g", "relative_intensity": null, "raman_active": true, "kinetic_energy": "Mn 58%, Se 42%", "motion": "stretches Mn–Se"}, {"frequency_cm-1": 199, "symmetry": "B3u (∥ a)", "relative_intensity": 35, "raman_active": false, "kinetic_energy": "Mn 58%, Se 41%", "motion": "stretches Mn–Se"}, {"frequency_cm-1": 213, "symmetry": "Ag", "relative_intensity": null, "raman_active": true, "kinetic_energy": "Mn 59%, Se 41%", "motion": "stretches Mn–Se"}, {"frequency_cm-1": 230, "symmetry": "B2u (∥ b)", "relative_intensity": 14, "raman_active": false, "kinetic_energy": "Mn 52%, Se 40%", "motion": "stretches Mn–Se"}, {"frequency_cm-1": 252, "symmetry": "B1u (∥ c)", "relative_intensity": 27, "raman_active": false, "kinetic_energy": "Mn 67%, Se 29%", "motion": "stretches Mn–Se"}, {"frequency_cm-1": 256, "symmetry": "B3g", "relative_intensity": null, "raman_active": true, "kinetic_energy": "Mn 70%, Se 30%", "motion": "stretches Mn–Se"}]}, "structure": {"cell": {"a": 4.205, "b": 15.741, "c": 11.109}, "sites": [["Cs", "4c", 0, 0.2605, 0.25], ["Gd", "4a", 0, 0, 0], ["Mn", "4c", 0, 0.5404, 0.25], ["Se", "4c", 0, 0.9473, 0.25], ["Se", "8f", 0, 0.3797, 0.5571]], "relaxed_in": "r²SCAN+rVV10", "starting_structure": "a measured one from the Crystallography Open Database"}, "ground_state": {"method": "r²SCAN+rVV10", "program": "dft", "energy_above_hull_meV_per_atom": 0, "magnetic_order": "antiferromagnetic"}, "notes_on_the_results": {"notes": ["Those differ slightly, which adds to the error of any difference between the runs, and can by itself fail a check.", "The field's k-mesh was a little too coarse. So HSE06's response is corrected by half of the change that PBEsol+U shows from that mesh to a converged one, since HSE06's electronic permittivity changed by about that share in our tests. Uncorrected, the mean electronic permittivity is 4.83. In our tests HSE06's electronic permittivity was 5% below the measured one in MnO, and 7 to 25% below PBEsol+U's in four oxides.", "The Born charges, as means over directions and each element's atoms, are 1.40 for Cs, 3.53 for Gd, 1.39 for Mn and −2.11 for Se. A line's dipole needn't follow from the mean Born charges, since their principal values run from 1.11 to 1.86 for Cs, from 1.63 to 4.52 for Gd, from 0.68 to 1.84 for Mn and from −3.04 to −1.06 for Se.", "The remaining notes are on the crystal's structure and ground state.", "In its magnetic order, a distortion shifts atoms by up to 0.01 Å, which is averaged out in the structure that is given."]}, "run_times": {"this_property": ["r²SCAN+rVV10 finite-difference Γ-point phonons with their ground state (24 atoms, 24 k-points, spin-polarised): 22 min on 16 vCPUs (AMD EPYC).", "r²SCAN+rVV10 single point with Berry-phase polarisation, 37 runs (24 atoms, 48 k-points, spin-polarised): 43 s to 2.3 min each on 16 vCPUs (AMD EPYC), summing to 62 min.", "HSE06 single point (24 atoms, 8 k-points, spin-polarised): 95 s on 16 vCPUs (AMD EPYC).", "HSE06 DFPT permittivity and Born charges with their ground state (24 atoms, 8 k-points, spin-polarised): 64 min on 32 vCPUs (AMD EPYC).", "PBEsol+U single point (24 atoms, 12 k-points, spin-polarised): 38 s on 4 vCPUs (AMD EPYC).", "PBEsol+U single point (24 atoms, 60 k-points, spin-polarised): 40 s on 16 vCPUs (AMD EPYC).", "PBEsol+U single point with band energies, 2 runs (24 atoms, 60 k-points, spin-polarised): 82 s (bands at 30 k-points) and 2.1 min (bands at 51 k-points) on 16 vCPUs (AMD EPYC).", "PBEsol+U DFPT permittivity and Born charges with their ground state (24 atoms, 8 k-points, spin-polarised): 7.6 min on 16 vCPUs (AMD EPYC).", "PBEsol+U DFPT permittivity and Born charges with their ground state (24 atoms, 24 k-points, further k-points of its own for the field's response, spin-polarised): 4.8 min on 16 vCPUs (AMD EPYC).", "Together these used 61 vCPU-hours."]}}